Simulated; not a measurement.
{"formula": "Pd5ZnSe", "space_group": "P4/mmm", "property": "optical response and colour of a metal", "method": {"name": "r²SCAN", "program": "dft", "known_error": "In our tests on 21 metals, its reflectance near 633 nm missed the measured one by 4 percentage points in the median, but by 19 to 28 in copper, TiN and AuAl₂, and in an earlier test by 38 in VN."}, "notes": ["The spectrum is that of independent particles, without local fields or spin–orbit coupling. The free electrons' damping isn't calculated, but taken as 0.1 eV. The transitions between bands are smeared by 0.1 eV, and their lifetimes, which would smooth peaks and dips, are left out.", "A reflectance is a flat surface's at normal incidence, and the colour is that of its mirror reflection in daylight. They and ε are means over polarisations. The film is free-standing and has that mean ε, and the sunlight is AM1.5G. The sphere is far smaller than the wavelength, and a value for a range is a mean over photon energy.", "The lowest plasmon is taken as the first energy at which ε₁ rises through zero with an ε₂ under 2, or under 5 if that zero is sharp."], "structure": {"cell": {"a": 3.955, "c": 6.998}, "sites": [["Pd", "1a", 0, 0, 0], ["Pd", "4i", 0, 0.5, 0.2707], ["Zn", "1c", 0.5, 0.5, 0], ["Se", "1b", 0, 0, 0.5]], "relaxed_in": "r²SCAN", "starting_structure": "a calculated one from the Materials Project"}, "values": {"unscreened_plasma_energy_of_free_electrons_eV": 2.97, "least_unscreened_plasma_energy_over_polarisations_eV": 2.6, "polarisation_of_plasmon_and_onset": "along c", "lowest_plasmon_eV": null, "interband_onset_eV": null, "reflectance_percent": {"450 nm": 59, "550 nm": 62, "633 nm": 65, "650 nm": 66}, "permittivity_at_633_nm": {"ε1": -9.8, "ε2": 22}, "interband_ε2": {"0.5 eV": 25, "0.75 eV": 36, "1 eV": 72, "1.25 eV": 57, "1.5 eV": 46, "2 eV": 22, "3 eV": 11, "5 eV": 5.0}, "plasmonic_quality_−ε1/ε2_at_633_nm": 0.44, "colour_CIELAB": {"L*": 83, "a*": 1, "b*": 3, "C*": 3}, "sunlight_absorbed_by_an_opaque_piece_percent": 35, "daylight_through_a_10_nm_film_percent": 21, "width_of_hyperbolic_range_eV": 0.0, "absorption_of_a_small_sphere_in_water_um2_per_um3": {"400 to 700 nm": 16, "700 to 1350 nm": 2.8}, "mean_interband_ε2_from_800_to_2500_nm": 49}, "ground_state": {"method": "r²SCAN", "program": "dft", "energy_above_hull_meV_per_atom": 0, "magnetic_order": "none"}, "notes_on_the_results": {"notes": ["The free electrons' plasma energy is 2.97 eV (2.6 across c and 3.6 along c). The plasmon is given for light polarised along c, where the crystal conducts best. That polarisation's ε₁ first rises through zero at 0.53 eV, but with an ε₂ of 30 that is too damped to count as a plasmon. That polarisation has no plasmon up to 24 eV.", "Up to 8 eV, the mean ε₂ of the transitions between bands has a local peak of 73 at 1.1 eV. For light polarised along c, the ε₂ of the transitions between bands is already over 1 at 0.3 eV, the lowest energy that is looked at, so no onset is given.", "At 633 nm, depending on the polarisation, it reflects 64% across c and 67% along c, a contrast of 2 points by the unrounded values.", "The absorption of a small sphere of it in water has no strong, clear peak between 0.5 and 5 eV, but rises to 80 μm² per μm³ by 5 eV. The sphere's plasmon needs ε₁ near −3.5 and a small ε₂.", "From 7.34 eV to 8 eV, the highest that is looked at, ε₁ is negative for one polarisation and positive for another, and that is the widest of several such stretches. But to count as hyperbolic it has to be larger in size than ε₂ in both, and no such range is 0.05 eV wide. Within that stretch it comes nearest at 7.64 eV, where ε is 0.36 + 3.7i across c and −0.43 + 4.4i along c."]}, "run_times": {"this_property": ["r²SCAN single point with independent-particle optics (7 atoms, 512 k-points, 59 empty bands): 5.4 min on 4 vCPUs (AMD EPYC)."]}}